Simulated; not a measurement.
{"formula": "Sb2Te2Se", "space_group": "R-3m", "property": "core-level binding energy in X-ray photoemission", "of": {"line": "Se 3d5/2"}, "method": {"name": "HSE06 without the valence electrons' spin–orbit coupling, with a core electron taken out of one atom in a supercell of 45 atoms, and the valence electrons relaxed (ΔSCF)", "program": "dft", "known_error": "In our tests without moments, this calculation in HSE06 put 15 measured lines of elements past Ti too low by 0.4 to 2.8 eV, so only differences between one element's crystals should be set against measurements."}, "notes": ["The hole leaves the supercell charged. The DFT code adds 0.07 eV for its periodic images, with the electrons' permittivity of 18.6 to 33.2 that it gives in r²SCAN.", "Counted from the valence band's top, an energy tells as much of that top as of the atom's charge, and a spectrum that is counted from the Fermi level would lie higher.", "If the valence band's top is mainly of the p states of Te, spin–orbit coupling would raise it, and the energy with it, by tenths of an eV.", "The energies are the calculation's own, with no measured line to set their scale. In the supercell, the DFT code's search for a lower state of the electrons was off. Satellites, vibrations and surfaces are left out.", "The remaining notes are on the crystal's structure and ground state.", "The ground state's two gaps alone don't show whether spin–orbit coupling has inverted the bands.", "Without spin–orbit coupling, a narrow gap in r²SCAN+rVV10 of a compound of Sb, Te, Hg or Tl can be too wide as well as too narrow.", "With spin–orbit coupling a gap in r²SCAN+rVV10 is usually too narrow, unless the bands are inverted, so it needn't be nearer the real one than the gap without."], "caution": "The crystal's structure or ground state is in some doubt; see the notes after the results.", "values": {"binding_energy_from_the_valence_band_top_eV": 53.01, "counted_from": "the valence band's top"}, "structure": {"cell": {"a": 4.199, "c": 30.499}, "sites": [["Sb", "6c", 0, 0, 0.3919], ["Te", "6c", 0, 0, 0.218], ["Se", "3a", 0, 0, 0]], "relaxed_in": "r²SCAN+rVV10", "starting_structure": "a measured one from the Crystallography Open Database"}, "ground_state": {"method": "r²SCAN+rVV10", "program": "dft", "energy_above_hull_meV_per_atom": 0, "magnetic_order": "none"}, "notes_on_the_results": {"notes": ["The same calculation in plain r²SCAN gives 54.14 eV. Part of that difference is the core's own, and alike in all of the element's crystals.", "The remaining notes are on the crystal's structure and ground state.", "Learned potentials relaxed some other structures of this formula and put them higher, and DFT didn't calculate them, so one may still be lower."]}, "run_times": {"this_property": ["HSE06 single point (5 atoms, 54 k-points): 15 s on 16 vCPUs (AMD EPYC).", "r²SCAN DFPT permittivity and Born charges with their ground state (5 atoms, 338 k-points, further k-points of its own for the field's response): 46 s on 16 vCPUs (AMD EPYC).", "pydefect, image-charge correction: 2 s on 4 vCPUs (AMD EPYC).", "HSE06 ΔSCF core-level binding energy from a ground state and a spin-polarised core-hole run (45 atoms, 6 k-points): 23 min on 32 vCPUs (Intel Xeon).", "r²SCAN+rVV10 single point (5 atoms, 54 k-points): 6 s on 4 vCPUs (AMD EPYC).", "r²SCAN single point (5 atoms, 54 k-points): 5 s on 4 vCPUs (AMD EPYC).", "r²SCAN ΔSCF core-level binding energy from a ground state and a spin-polarised core-hole run (45 atoms, 6 k-points): 96 s on 16 vCPUs (AMD EPYC).", "Together these used 13 vCPU-hours."]}}